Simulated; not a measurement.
{"formula": "Y3Cu2Zn", "space_group": "P-3m1", "property": "orbital make-up of the electronic states", "method": {"name": "r²SCAN, with Löwdin's projections of the states", "program": "our DFT code", "known_error": "In our tests on 61 crystals, our DFT code and VASP agreed within 0.05 eV on a centre and 1 point on a share nine times in ten, but another choice of orbitals often changes a share by 10 to 60% of itself, and typically moves a centre by 0.1 eV, or by 0.3 for an early metal's d and 0.7 for a metal's p."}, "notes": ["Our DFT code projects the states on free atoms' orbitals, made orthogonal by Löwdin's method, and our own script averages over energy, so counts and shares are approximate.", "A shell's centre is the mean energy of the middle 80% of its filled states, over all its element's atoms, and its marks are the means around their 10% and 90% points. Its count includes its share of the bonds, so a formally empty shell has one too.", "In our tests against measurement (in arXiv:1505.05245 and arXiv:2007.11150), r²SCAN put the d states of Zn and Cd 1.6 to 3.2 eV too high.", "Energies are from the Fermi level, and states are counted down to −12 eV, or −17 for Y 4d and Zn 3d. A shell may have gaps between its marks, so its centre is a mean and needn't be a level. Weight in a distant band can pull a mark far out, and the centre too.", "Densities of states are of both spins, and are converged to about 5%, except beside narrow peaks and in dips. Those at the Fermi level are averaged over about 0.1 eV, so beside a steep edge they take in its tail.", "The rest of the states lies in shells that aren't named, such as most elements' outer s, or in no orbital, as between the atoms. Most metals' empty p shells aren't projected on, so their neighbours' counts and shares take in part of that weight.", "The d shell of Y is wide enough to take in part of the neighbours' states, so its weight in the filled states and at the Fermi level can be too high."], "caution": "The crystal's structure or ground state is in some doubt; see the notes after the results.", "structure": {"cell": {"a": 4.945, "c": 12.109}, "sites": [["Y", "2c", 0, 0, 0.2456], ["Y", "2d", "1/3", "2/3", 0.079], ["Y", "2d", "1/3", "2/3", 0.5829], ["Cu", "1a", 0, 0, 0], ["Cu", "1b", 0, 0, 0.5], ["Cu", "2d", "1/3", "2/3", 0.8284], ["Zn", "2d", "1/3", "2/3", 0.3296]], "relaxed_in": "r²SCAN", "starting_structure": "a calculated one from the Alexandria database"}, "values": {"filled_shells": {"Y 4d": {"electrons_per_atom": 2.3, "centre_eV": -1.93, "lower_mark_eV": -4.2, "upper_mark_eV": -0.3}, "Cu 3d": {"electrons_per_atom": 9.7, "centre_eV": -3.14, "lower_mark_eV": -3.5, "upper_mark_eV": -2.7}, "Zn 3d": {"electrons_per_atom": 9.9, "centre_eV": -7.3, "lower_mark_eV": -7.3, "upper_mark_eV": -7.3}}, "states_at_the_fermi_level_per_eV_per_atom": 0.59, "mean_states_per_eV_per_atom_in_ranges_from_the_fermi_level": {"−1.5 to 0 eV": 0.63, "−0.3 to 0 eV": 0.54, "0 to 0.3 eV": 0.67, "0 to 1.5 eV": 0.69}, "shares_at_the_fermi_level_percent": {"Y 4d": 66, "Cu 3d": 5, "the rest": 29}, "states_at_the_fermi_level_per_eV_per_atom_of_its_element": {"Y 4d": 0.78, "Cu 3d": 0.098, "Zn 3d": 0.011}}, "ground_state": {"method": "r²SCAN", "program": "our DFT code", "energy_above_hull_meV_per_atom": 19, "magnetic_order": "none"}, "notes_on_the_results": {"notes": ["Within 1.5 eV of the Fermi level the density of states, per eV and atom and averaged over about 0.1 eV, is highest (1.30) at +0.50 eV. It stays above half of that from +0.08 to +0.78 eV. Within 1.5 eV of the Fermi level it is lowest (0.12) at +1.10 eV.", "The remaining notes are on the crystal's structure and ground state.", "Another structure of this formula, one from Alexandria in space group P4/mmm, lies 5 meV per atom below the crystal."]}, "run_times": {"this_property": ["Our DFT code, r²SCAN single point with density of states (12 atoms, 192 k-points, 1,350-point k-mesh for the density of states): 24 s on 16 vCPUs (AMD EPYC)."]}}